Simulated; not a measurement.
{"formula": "Zr6RuZn", "space_group": "I4/mmm", "property": "orbital make-up of the electronic states", "method": {"name": "r²SCAN, with Löwdin's projections of the states", "program": "our DFT code", "known_error": "In our tests on 61 crystals, our DFT code and VASP agreed within 0.05 eV on a centre and 1 point on a share nine times in ten, but another choice of orbitals often changes a share by 10 to 60% of itself, and typically moves a centre by 0.1 eV, or by 0.3 for an early metal's d and 0.7 for a metal's p."}, "notes": ["Our DFT code projects the states on free atoms' orbitals, made orthogonal by Löwdin's method, and our own script averages over energy, so counts and shares are approximate.", "A shell's centre is the mean energy of the middle 80% of its filled states, over all its element's atoms, and its marks are the means around their 10% and 90% points. Its count includes its share of the bonds, so a formally empty shell has one too.", "In our tests against measurement (in arXiv:1505.05245 and arXiv:2007.11150), r²SCAN put the d states of Zn and Cd 1.6 to 3.2 eV too high.", "Energies are from the Fermi level, and states are counted down to −12 eV, or −17 for Zr 4d and Zn 3d. A shell may have gaps between its marks, so its centre is a mean and needn't be a level. Weight in a distant band can pull a mark far out, and the centre too.", "Densities of states are of both spins, and are converged to about 5%, except beside narrow peaks and in dips. Those at the Fermi level are averaged over about 0.1 eV, so beside a steep edge they take in its tail.", "The rest of the states lies in shells that aren't named, such as most elements' outer s, or in no orbital, as between the atoms. Most metals' empty p shells aren't projected on, so their neighbours' counts and shares take in part of that weight."], "values": {"filled_shells": {"Zr 4d": {"electrons_per_atom": 3.1, "centre_eV": -1.65, "lower_mark_eV": -3.4, "upper_mark_eV": -0.4}, "Ru 4d": {"electrons_per_atom": 7.4, "centre_eV": -2.57, "lower_mark_eV": -3.5, "upper_mark_eV": -1.2}, "Zn 3d": {"electrons_per_atom": 9.9, "centre_eV": -7.62, "lower_mark_eV": -7.7, "upper_mark_eV": -7.6}}, "states_at_the_fermi_level_per_eV_per_atom": 0.71, "mean_states_per_eV_per_atom_in_ranges_from_the_fermi_level": {"−1.5 to 0 eV": 1.0, "−0.3 to 0 eV": 0.65, "0 to 0.3 eV": 0.99, "0 to 1.5 eV": 1.13}, "shares_at_the_fermi_level_percent": {"Zr 4d": 77, "Ru 4d": 7, "the rest": 16}, "states_at_the_fermi_level_per_eV_per_atom_of_its_element": {"Zr 4d": 0.73, "Ru 4d": 0.38, "Zn 3d": 0.012}}, "structure": {"cell": {"a": 4.635, "c": 15.257}, "sites": [["Zr", "4e", 0, 0, 0.2499], ["Zr", "8g", 0, 0.5, 0.1096], ["Ru", "2a", 0, 0, 0], ["Zn", "2b", 0, 0, 0.5]], "relaxed_in": "r²SCAN", "starting_structure": "a calculated one from the Alexandria database"}, "ground_state": {"method": "r²SCAN", "program": "our DFT code", "energy_above_hull_meV_per_atom": 45, "magnetic_order": "none"}, "notes_on_the_results": {"notes": ["Within 1.5 eV of the Fermi level the density of states, per eV and atom and averaged over about 0.1 eV, is highest (1.90) at the upper end of that range. Within 1.5 eV of the Fermi level it is lowest (0.64) at −0.10 eV."]}, "run_times": {"this_property": ["Our DFT code, r²SCAN single point with density of states (8 atoms, 8×8×8 k-mesh, 15×15×15 k-mesh for the density of states): 19 s on 16 vCPUs (AMD EPYC)."]}}